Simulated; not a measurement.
{"formula": "Sr6TeSe5", "space_group": "C2/m", "property": "effective masses", "method": {"name": "r²SCAN+rVV10 without spin–orbit coupling or phonons, as the bare bands' conductivity masses, averaged over each edge's carriers at 300 K", "program": "The DFT code and BoltzTraP2 26.3.1", "known_error": "In our tests against HSE06 with spin–orbit coupling, r²SCAN's mean masses were 8% off for the electrons of 12 semiconductors and 13% off for the holes of nine, which were mostly too light."}, "notes": ["A carrier's mass is the harmonic mean over directions.", "The distance to the next band is the least at one k-point, among the states within 0.1 eV of the edge.", "Spin–orbit coupling on its heavy atoms can change the masses markedly.", "Coordinates of k are in the reciprocal axes of the conventional cell.", "The remaining notes are on the crystal's structure and ground state.", "The gap in r²SCAN+rVV10 is typically 20 to 30% too narrow, by our tests.", "With spin–orbit coupling a gap in r²SCAN+rVV10 is usually too narrow, so it needn't be nearer the real one than the gap without."], "structure": {"cell": {"a": 7.737, "b": 13.398, "c": 7.733, "beta": 109.5}, "sites": [["Sr", "4i", 0.2582, 0, 0.7443], ["Sr", "8j", 0.2432, 0.3281, 0.7456], ["Te", "2a", 0, 0, 0], ["Se", "2d", 0, 0.5, 0.5], ["Se", "4g", 0, 0.3333, 0], ["Se", "4h", 0, 0.1649, 0.5]], "relaxed_in": "r²SCAN+rVV10", "starting_structure": "a calculated one from the Alexandria database"}, "values": {"electron_mass_mₑ": 0.39, "electron_density_of_states_mass_mₑ": 0.97, "effective_density_of_conduction_states_at_300_K_per_cm3": 2.4e+19, "conduction_bottom_at": "zone-boundary point k = (0.5, 0.5, −0.5)", "distance_to_the_next_conduction_band_eV": 0.6, "hole_mass_mₑ": 0.82, "hole_masses_by_direction_mₑ": {"at 4° from [101]": 0.79, "along b": 0.81, "at 4° from [10−1]": 0.85}, "hole_density_of_states_mass_mₑ": 1.2, "effective_density_of_valence_states_at_300_K_per_cm3": 3.5e+19, "valence_top_at": "Γ", "distance_to_the_next_valence_band_eV": 0.0}, "ground_state": {"method": "r²SCAN+rVV10", "program": "dft", "energy_above_hull_meV_per_atom": 13, "magnetic_order": "none"}, "run_times": {"this_property": ["r²SCAN+rVV10 single point with band energies, 6 runs (12 atoms, 3×3×3 k-mesh): from 11 s (bands at 46 k-points) to 23 s (bands at 258 k-points) on 16 vCPUs (AMD EPYC), summing to 1.9 min.", "BoltzTraP2, band interpolation and Boltzmann transport (12 atoms, 5 bands, 803 irreducible k-points): 22 s on 4 vCPUs (Intel Xeon).", "Together these used 31 vCPU-minutes."]}}